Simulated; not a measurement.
{"material": "amorphous Hf₀.₇Nd₀.₃O₁.₈₅ on 4H-SiC", "family": "amorphous insulators on GaN and silicon carbide", "design": {"channel": "4H-SiC", "host": "Hf", "guest": "Nd", "share": 0.3, "nitrogen": 0}, "what": "one periodic stack of partly crystallised Hf₀.₇Nd₀.₃O₁.₈₅ and 4H-SiC(0001), with two interfaces", "formula": "Hf23Nd10C120H24O73Si120", "method": "Quenched from the melt with the learned potential PET-MAD, and partly relaxed in r²SCAN (our DFT code) with the channel's inner planes held. The barriers use this stack's line-up, HSE06 edges for the channel, and dielectric-dependent PBE0 edges for the vibrating glass. The channel is two mirrored halves, whose backs are capped with hydrogen and face each other across a gap.", "check_against_measurements": {"summary": "Barriers for holes were compared with 18 photoemission values from three groups, mostly of simple oxides on GaN. A change of insulator within one group's values was 0.63 eV off, against 1.03 eV for predicting no change, but among the metal oxides alone it was hardly better than predicting no change. Barriers for electrons failed the same check (1.6 eV off, no better than no change), and oxynitrides, the interface's own dipole and the other properties are unchecked.", "properties": {"barrier for holes": {"bar": "missed, with an error in a change of 0.63 eV, where 0.5 was allowed and predicting no change gives 1.03", "least_change_taken_as_resolved": "0.65 eV"}}, "failed": {"barrier for electrons": "an error in a change of 1.63 eV, against a bar of 0.50 and 1.60 for predicting no change"}}, "known_limit": "Against 12 measured cases on GaN and SiC, ten of this method's conduction edges were within about 0.8 eV, as often high as low. MgO's was about 3 eV too low, and that of an oxide of Al and Ti 1.5 eV too high. So a change in the barrier for electrons between insulators was no better than predicting none. Where our DFT code holds a lanthanide's 4f shell in the core, it uses pslibrary's PAW files with an added f projector. That projector was set by agreement with VASP, so a repeat in VASP isn't wholly independent.", "caveats": ["The learned potential treated Nd as La. DFT has Nd with its 4f shell in the core, so the edges leave out any 4f levels.", "By our own rule, a cell is partly crystallised if its cations' strongest Bragg peak is over half a perfect crystal's. Glassy ones have 0.15 to 0.4 of it, and some lie between.", "The hybrid's gaps of these glasses can miss those of real films by about 2 eV either way. Silica's is 9.9 eV against a measured 8.9 (Afanas'ev and Stesmans, 2000), and MgO's barriers on GaN are 2.3 eV for holes and 0.1 for electrons, against a measured 1.2 and 2.8 (Supardan and colleagues, 2019)."], "against_photoemission": "This very pair wasn't compared. In the check's HfO₂ on 4H-SiC, the insulator's conduction edge over the channel's valence edge is 0.23 eV above one group's measured value, and the barrier for holes is 0.57 eV above one group's measured value. This design may miss by another amount.", "quench_ps": 13.8, "partly_crystallised": true, "strongest_bragg_peak_of_the_cations": 0.511, "barriers_ev": {"electrons": 1.117, "holes": 1.587}, "r2scan_gap_at_one_k_point_ev": 1.84, "largest_force_left_ev_angstrom": 0.048, "structure_from_learned_potential": {"lattice_angstrom": [[9.228, 5.328, 0.0], [-9.228, 5.328, 0.0], [0.0, 0.0, 44.633]], "sites_fractional": [["Si", 0.9996, 0.4967, 0.6129], ["Si", 0.1694, 0.8282, 0.6155], ["Si", 0.0025, 0.9992, 0.6144], ["Si", 0.1667, 0.3321, 0.6156], ["Si", 0.3359, 0.6643, 0.6122], ["Si", 0.3306, 0.1643, 0.6162], ["Si", 0.4988, 0.5002, 0.6143], ["Si", 0.6703, 0.8331, 0.6117], ["Si", 0.5015, 0.9957, 0.6139], ["Si", 0.669, 0.3289, 0.6142], ["Si", 0.829, 0.6588, 0.6159], ["Si", 0.8339, 0.163, 0.6127], ["C", 0.1677, 0.6636, 0.5997], ["C", 0.3333, 0.9984, 0.6011], ["C", 0.1675, 0.1661, 0.6006], ["C", 0.333, 0.4965, 0.5998], ["C", 0.5018, 0.831, 0.599], ["C", 0.5005, 0.332, 0.6019], ["C", 0.6667, 0.6638, 0.5999], ["C", 0.8363, 0.9986, 0.5991], ["C", 0.6669, 0.1635, 0.5997], ["C", 0.8329, 0.497, 0.5999], ["C", 0.9996, 0.8283, 0.6024], ["C", 0.0006, 0.3308, 0.5999], ["Si", 0.1667, 0.6664, 0.5575], ["Si", 0.3329, 0.9999, 0.5583], ["Si", 0.1669, 0.1667, 0.5581], ["Si", 0.3331, 0.499, 0.5575], ["Si", 0.5001, 0.8331, 0.557], ["Si", 0.4998, 0.333, 0.5583], ["Si", 0.6666, 0.6658, 0.5575], ["Si", 0.8342, 0.0001, 0.5571], ["Si", 0.6666, 0.1664, 0.5575], ["Si", 0.833, 0.4996, 0.5576], ["Si", 0.9999, 0.8322, 0.5586], ["Si", 0.0004, 0.3329, 0.5576], ["C", 0.1667, 0.5, 0.5436], ["C", 0.3333, 0.8333, 0.5436], ["C", 0.1667, 1.0, 0.5436], ["C", 0.3333, 0.3333, 0.5436], ["C", 0.5, 0.6667, 0.5436], ["C", 0.5, 0.1667, 0.5436], ["C", 0.6667, 0.5, 0.5436], ["C", 0.8333, 0.8333, 0.5436], ["C", 0.6667, 1.0, 0.5436], ["C", 0.8333, 0.3333, 0.5436], ["C", 0.0, 0.6667, 0.5436], ["C", 0.0, 0.1667, 0.5436], ["Si", 0.1667, 0.5, 0.5012], ["Si", 0.3333, 0.8333, 0.5012], ["Si", 0.1667, 1.0, 0.5012], ["Si", 0.3333, 0.3333, 0.5012], ["Si", 0.5, 0.6667, 0.5012], ["Si", 0.5, 0.1667, 0.5012], ["Si", 0.6667, 0.5, 0.5012], ["Si", 0.8333, 0.8333, 0.5012], ["Si", 0.6667, 1.0, 0.5012], ["Si", 0.8333, 0.3333, 0.5012], ["Si", 0.0, 0.6667, 0.5012], ["Si", 0.0, 0.1667, 0.5012], ["C", 0.1667, 0.6667, 0.487], ["C", 0.3333, 0.0, 0.487], ["C", 0.1667, 0.1667, 0.487], ["C", 0.3333, 0.5, 0.487], ["C", 0.5, 0.8333, 0.487], ["C", 0.5, 0.3333, 0.487], ["C", 0.6667, 0.6667, 0.487], ["C", 0.8333, 0.0, 0.487], ["C", 0.6667, 0.1667, 0.487], ["C", 0.8333, 0.5, 0.487], ["C", 0.0, 0.8333, 0.487], ["C", 0.0, 0.3333, 0.487], ["Si", 0.1667, 0.6667, 0.4447], ["Si", 0.3333, 0.0, 0.4447], ["Si", 0.1667, 0.1667, 0.4447], ["Si", 0.3333, 0.5, 0.4447], ["Si", 0.5, 0.8333, 0.4447], ["Si", 0.5, 0.3333, 0.4447], ["Si", 0.6667, 0.6667, 0.4447], ["Si", 0.8333, 0.0, 0.4447], ["Si", 0.6667, 0.1667, 0.4447], ["Si", 0.8333, 0.5, 0.4447], ["Si", 0.0, 0.8333, 0.4447], ["Si", 0.0, 0.3333, 0.4447], ["C", 1.0, 0.5, 0.4308], ["C", 0.1667, 0.8333, 0.4308], ["C", 0.0, 0.0, 0.4308], ["C", 0.1667, 0.3333, 0.4308], ["C", 0.3333, 0.6667, 0.4308], ["C", 0.3333, 0.1667, 0.4308], ["C", 0.5, 0.5, 0.4308], ["C", 0.6667, 0.8333, 0.4308], ["C", 0.5, 1.0, 0.4308], ["C", 0.6667, 0.3333, 0.4308], ["C", 0.8333, 0.6667, 0.4308], ["C", 0.8333, 0.1667, 0.4308], ["Si", 1.0, 0.5, 0.3883], ["Si", 0.1667, 0.8333, 0.3883], ["Si", 0.0, 0.0, 0.3883], ["Si", 0.1667, 0.3333, 0.3883], ["Si", 0.3333, 0.6667, 0.3883], ["Si", 0.3333, 0.1667, 0.3883], ["Si", 0.5, 0.5, 0.3883], ["Si", 0.6667, 0.8333, 0.3883], ["Si", 0.5, 1.0, 0.3883], ["Si", 0.6667, 0.3333, 0.3883], ["Si", 0.8333, 0.6667, 0.3883], ["Si", 0.8333, 0.1667, 0.3883], ["C", 0.1667, 0.6667, 0.3742], ["C", 0.3333, 0.0, 0.3742], ["C", 0.1667, 0.1667, 0.3742], ["C", 0.3333, 0.5, 0.3742], ["C", 0.5, 0.8333, 0.3742], ["C", 0.5, 0.3333, 0.3742], ["C", 0.6667, 0.6667, 0.3742], ["C", 0.8333, 0.0, 0.3742], ["C", 0.6667, 0.1667, 0.3742], ["C", 0.8333, 0.5, 0.3742], ["C", 0.0, 0.8333, 0.3742], ["C", 0.0, 0.3333, 0.3742], ["H", 0.1667, 0.6667, 0.3502], ["H", 0.3333, 0.0, 0.3502], ["H", 0.1667, 0.1667, 0.3502], ["H", 0.3333, 0.5, 0.3502], ["H", 0.5, 0.8333, 0.3502], ["H", 0.5, 0.3333, 0.3502], ["H", 0.6667, 0.6667, 0.3502], ["H", 0.8333, 0.0, 0.3502], ["H", 0.6667, 0.1667, 0.3502], ["H", 0.8333, 0.5, 0.3502], ["H", 0.0, 0.8333, 0.3502], ["H", 0.0, 0.3333, 0.3502], ["Si", 0.9941, 0.5034, 0.9994], ["Si", 0.1677, 0.8405, 0.0004], ["Si", 0.9991, 0.0062, 0.9992], ["Si", 0.1665, 0.3404, 0.0003], ["Si", 0.3259, 0.668, 0.0001], ["Si", 0.3298, 0.1733, 0.0013], ["Si", 0.4957, 0.5078, 0.9991], ["Si", 0.6659, 0.8359, 0.0081], ["Si", 0.4999, 0.0078, 0.9992], ["Si", 0.6623, 0.3357, 0.9998], ["Si", 0.832, 0.6665, 0.9986], ["Si", 0.8272, 0.1675, 0.9977], ["C", 0.1627, 0.6704, 0.0141], ["C", 0.3336, 0.0058, 0.0144], ["C", 0.1632, 0.1712, 0.0146], ["C", 0.3311, 0.5058, 0.0147], ["C", 0.4972, 0.8365, 0.0127], ["C", 0.4975, 0.3403, 0.0135], ["C", 0.6665, 0.6688, 0.014], ["C", 0.8322, 0.0037, 0.0142], ["C", 0.6645, 0.1697, 0.0139], ["C", 0.8296, 0.5014, 0.0144], ["C", 0.9979, 0.837, 0.0126], ["C", 0.9958, 0.3355, 0.0125], ["Si", 0.1654, 0.6666, 0.0564], ["Si", 0.3336, 0.0014, 0.0565], ["Si", 0.1661, 0.1674, 0.0566], ["Si", 0.3325, 0.5004, 0.0566], ["Si", 0.4989, 0.8339, 0.0569], ["Si", 0.4995, 0.3346, 0.0561], ["Si", 0.6669, 0.6661, 0.057], ["Si", 0.8341, 0.0014, 0.0571], ["Si", 0.6666, 0.1678, 0.0561], ["Si", 0.833, 0.5001, 0.0563], ["Si", 0.9999, 0.8339, 0.0558], ["Si", 0.9988, 0.3338, 0.0556], ["C", 0.1667, 0.5, 0.0704], ["C", 0.3333, 0.8333, 0.0704], ["C", 0.1667, 1.0, 0.0704], ["C", 0.3333, 0.3333, 0.0704], ["C", 0.5, 0.6667, 0.0704], ["C", 0.5, 0.1667, 0.0704], ["C", 0.6667, 0.5, 0.0704], ["C", 0.8333, 0.8333, 0.0704], ["C", 0.6667, 1.0, 0.0704], ["C", 0.8333, 0.3333, 0.0704], ["C", 0.0, 0.6667, 0.0704], ["C", 0.0, 0.1667, 0.0704], ["Si", 0.1667, 0.5, 0.1128], ["Si", 0.3333, 0.8333, 0.1128], ["Si", 0.1667, 1.0, 0.1128], ["Si", 0.3333, 0.3333, 0.1128], ["Si", 0.5, 0.6667, 0.1128], ["Si", 0.5, 0.1667, 0.1128], ["Si", 0.6667, 0.5, 0.1128], ["Si", 0.8333, 0.8333, 0.1128], ["Si", 0.6667, 1.0, 0.1128], ["Si", 0.8333, 0.3333, 0.1128], ["Si", 0.0, 0.6667, 0.1128], ["Si", 0.0, 0.1667, 0.1128], ["C", 0.1667, 0.6667, 0.127], ["C", 0.3333, 0.0, 0.127], ["C", 0.1667, 0.1667, 0.127], ["C", 0.3333, 0.5, 0.127], ["C", 0.5, 0.8333, 0.127], ["C", 0.5, 0.3333, 0.127], ["C", 0.6667, 0.6667, 0.127], ["C", 0.8333, 0.0, 0.127], ["C", 0.6667, 0.1667, 0.127], ["C", 0.8333, 0.5, 0.127], ["C", 0.0, 0.8333, 0.127], ["C", 0.0, 0.3333, 0.127], ["Si", 0.1667, 0.6667, 0.1692], ["Si", 0.3333, 0.0, 0.1692], ["Si", 0.1667, 0.1667, 0.1692], ["Si", 0.3333, 0.5, 0.1692], ["Si", 0.5, 0.8333, 0.1692], ["Si", 0.5, 0.3333, 0.1692], ["Si", 0.6667, 0.6667, 0.1692], ["Si", 0.8333, 0.0, 0.1692], ["Si", 0.6667, 0.1667, 0.1692], ["Si", 0.8333, 0.5, 0.1692], ["Si", 0.0, 0.8333, 0.1692], ["Si", 0.0, 0.3333, 0.1692], ["C", 1.0, 0.5, 0.1832], ["C", 0.1667, 0.8333, 0.1832], ["C", 0.0, 0.0, 0.1832], ["C", 0.1667, 0.3333, 0.1832], ["C", 0.3333, 0.6667, 0.1832], ["C", 0.3333, 0.1667, 0.1832], ["C", 0.5, 0.5, 0.1832], ["C", 0.6667, 0.8333, 0.1832], ["C", 0.5, 1.0, 0.1832], ["C", 0.6667, 0.3333, 0.1832], ["C", 0.8333, 0.6667, 0.1832], ["C", 0.8333, 0.1667, 0.1832], ["Si", 1.0, 0.5, 0.2257], ["Si", 0.1667, 0.8333, 0.2257], ["Si", 0.0, 0.0, 0.2257], ["Si", 0.1667, 0.3333, 0.2257], ["Si", 0.3333, 0.6667, 0.2257], ["Si", 0.3333, 0.1667, 0.2257], ["Si", 0.5, 0.5, 0.2257], ["Si", 0.6667, 0.8333, 0.2257], ["Si", 0.5, 1.0, 0.2257], ["Si", 0.6667, 0.3333, 0.2257], ["Si", 0.8333, 0.6667, 0.2257], ["Si", 0.8333, 0.1667, 0.2257], ["C", 0.1667, 0.6667, 0.2398], ["C", 0.3333, 0.0, 0.2398], ["C", 0.1667, 0.1667, 0.2398], ["C", 0.3333, 0.5, 0.2398], ["C", 0.5, 0.8333, 0.2398], ["C", 0.5, 0.3333, 0.2398], ["C", 0.6667, 0.6667, 0.2398], ["C", 0.8333, 0.0, 0.2398], ["C", 0.6667, 0.1667, 0.2398], ["C", 0.8333, 0.5, 0.2398], ["C", 0.0, 0.8333, 0.2398], ["C", 0.0, 0.3333, 0.2398], ["H", 0.1667, 0.6667, 0.2638], ["H", 0.3333, 0.0, 0.2638], ["H", 0.1667, 0.1667, 0.2638], ["H", 0.3333, 0.5, 0.2638], ["H", 0.5, 0.8333, 0.2638], ["H", 0.5, 0.3333, 0.2638], ["H", 0.6667, 0.6667, 0.2638], ["H", 0.8333, 0.0, 0.2638], ["H", 0.6667, 0.1667, 0.2638], ["H", 0.8333, 0.5, 0.2638], ["H", 0.0, 0.8333, 0.2638], ["H", 0.0, 0.3333, 0.2638], ["Hf", 0.6894, 0.4787, 0.8184], ["O", 0.7993, 0.6285, 0.6521], ["O", 0.5275, 0.2727, 0.7752], ["O", 0.1827, 0.8131, 0.6521], ["O", 0.9647, 0.6353, 0.9092], ["Hf", 0.6125, 0.25, 0.7345], ["O", 0.4748, 0.7258, 0.9053], ["O", 0.1845, 0.8509, 0.9633], ["O", 0.2829, 0.8636, 0.9072], ["Hf", 0.8604, 0.3165, 0.6815], ["O", 0.71, 0.6609, 0.8378], ["O", 0.4417, 0.1684, 0.9007], ["O", 0.3671, 0.6962, 0.7049], ["O", 0.2614, 0.4392, 0.8543], ["Nd", 0.3017, 0.5893, 0.809], ["O", 0.7023, 0.2697, 0.829], ["O", 0.7702, 0.4359, 0.7077], ["O", 0.208, 0.1519, 0.8556], ["O", 0.6655, 0.8755, 0.7042], ["O", 0.042, 0.4752, 0.7031], ["O", 0.2154, 0.6802, 0.853], ["O", 0.4816, 0.2883, 0.7068], ["O", 0.6791, 0.3276, 0.6516], ["Hf", 0.1802, 0.6471, 0.6786], ["O", 0.213, 0.1454, 0.748], ["O", 0.8107, 0.1426, 0.9624], ["O", 0.8585, 0.5448, 0.8495], ["O", 0.9995, 0.4945, 0.6499], ["Nd", 0.0595, 0.7201, 0.8149], ["Hf", 0.6098, 0.2136, 0.8728], ["Nd", 0.4776, 0.0532, 0.8019], ["Hf", 0.2156, 0.9827, 0.8755], ["O", 0.4914, 0.0093, 0.9626], ["Hf", 0.861, 0.2677, 0.8019], ["O", 0.772, 0.3247, 0.9004], ["Nd", 0.7665, 0.0187, 0.9167], ["O", 0.4978, 0.786, 0.8366], ["O", 0.1713, 0.3386, 0.6521], ["Hf", 0.3742, 0.3274, 0.7658], ["O", 0.9244, 0.1763, 0.8393], ["Hf", 0.3552, 0.042, 0.9374], ["O", 0.5049, 0.9862, 0.65], ["Hf", 0.3231, 0.7855, 0.7467], ["O", 0.1836, 0.3539, 0.9638], ["O", 0.9998, 0.0066, 0.6511], ["Hf", 0.3674, 0.5571, 0.9322], ["O", 0.1926, 0.7856, 0.7113], ["Hf", 0.5912, 0.6595, 0.7499], ["O", 0.8471, 0.5422, 0.7891], ["Hf", 0.0882, 0.1755, 0.8178], ["Nd", 0.0247, 0.4284, 0.8714], ["O", 0.6755, 0.5387, 0.9041], ["O", 0.3029, 0.8286, 0.7918], ["O", 0.0368, 0.8306, 0.8597], ["O", 0.7927, 0.2872, 0.7595], ["Hf", 0.1358, 0.677, 0.934], ["Hf", 0.6435, 0.4698, 0.6783], ["O", 0.6565, 0.3353, 0.9635], ["Hf", 0.8269, 0.6882, 0.8767], ["O", 0.4939, 0.5385, 0.9637], ["O", 0.8339, 0.1577, 0.6497], ["Hf", 0.3594, 0.3448, 0.8702], ["Nd", 0.7425, 0.8965, 0.8313], ["O", 0.3826, 0.4661, 0.737], ["O", 0.4746, 0.0244, 0.7432], ["O", 0.2721, 0.3389, 0.8011], ["O", 0.9884, 0.5192, 0.9626], ["O", 0.819, 0.6484, 0.9628], ["O", 0.3181, 0.1706, 0.9645], ["Nd", 0.9625, 0.5728, 0.7427], ["O", 0.1816, 0.5422, 0.913], ["O", 0.034, 0.9782, 0.8054], ["O", 0.9978, 0.1977, 0.9071], ["O", 0.3111, 0.6677, 0.9634], ["O", 0.9357, 0.1917, 0.7013], ["O", 0.9713, 0.9812, 0.7132], ["O", 0.3833, 0.9964, 0.8517], ["O", 0.3206, 0.3625, 0.913], ["Nd", 0.743, 0.0349, 0.7458], ["O", 0.5011, 0.514, 0.6523], ["Hf", 0.5232, 0.7032, 0.679], ["O", 0.6203, 0.6129, 0.7053], ["O", 0.5639, 0.5326, 0.7845], ["Hf", 0.4088, 0.816, 0.8727], ["O", 0.8032, 0.8658, 0.8818], ["O", 0.1731, 0.5958, 0.762], ["O", 0.7864, 0.8348, 0.7623], ["O", 0.6092, 0.0246, 0.8798], ["Hf", 0.015, 0.9602, 0.7576], ["Hf", 0.7778, 0.484, 0.9328], ["O", 0.688, 0.0449, 0.7973], ["O", 0.6791, 0.8396, 0.6489], ["O", 0.3448, 0.6636, 0.6494], ["Hf", 0.1323, 0.1868, 0.9344], ["O", 0.0376, 0.447, 0.8166], ["O", 0.9689, 0.1675, 0.7804], ["O", 0.5273, 0.345, 0.8499], ["O", 0.4944, 0.7654, 0.7621], ["O", 0.998, 0.0273, 0.9632], ["Hf", 0.8509, 0.9979, 0.6793], ["O", 0.6742, 0.1595, 0.7027], ["Nd", 0.1979, 0.2495, 0.6954], ["Nd", 0.3845, 0.0245, 0.6843], ["O", 0.0597, 0.8084, 0.762], ["O", 0.3232, 0.1632, 0.6531], ["O", 0.1698, 0.0338, 0.9157]]}, "structure_after_r2scan": {"lattice_angstrom": [[9.228, 5.328, 0.0], [-9.228, 5.328, 0.0], [0.0, 0.0, 44.633]], "sites_fractional": [["Si", 0.0006, 0.4964, 0.6131], ["Si", 0.1709, 0.828, 0.6161], ["Si", 0.0023, 0.999, 0.6151], ["Si", 0.1672, 0.3311, 0.6158], ["Si", 0.3366, 0.6632, 0.6127], ["Si", 0.3302, 0.1605, 0.6165], ["Si", 0.4992, 0.4986, 0.6147], ["Si", 0.669, 0.8312, 0.6121], ["Si", 0.502, 0.9952, 0.6138], ["Si", 0.6703, 0.3285, 0.6142], ["Si", 0.8298, 0.6578, 0.6159], ["Si", 0.8336, 0.1627, 0.6127], ["C", 0.1687, 0.6634, 0.6], ["C", 0.3338, 0.997, 0.601], ["C", 0.1677, 0.1645, 0.601], ["C", 0.3337, 0.4958, 0.6001], ["C", 0.5018, 0.83, 0.5991], ["C", 0.5003, 0.33, 0.6024], ["C", 0.6669, 0.6629, 0.6001], ["C", 0.8358, 0.9973, 0.5995], ["C", 0.6672, 0.1631, 0.5995], ["C", 0.834, 0.4966, 0.5998], ["C", 0.0006, 0.8287, 0.603], ["C", 0.001, 0.3301, 0.5999], ["Si", 0.167, 0.6664, 0.5577], ["Si", 0.3329, 0.9996, 0.5583], ["Si", 0.1669, 0.1663, 0.5583], ["Si", 0.3333, 0.4988, 0.5577], ["Si", 0.5001, 0.8327, 0.5572], ["Si", 0.4996, 0.3325, 0.5586], ["Si", 0.6666, 0.6656, 0.5577], ["Si", 0.8341, 0.9997, 0.5574], ["Si", 0.6667, 0.1663, 0.5575], ["Si", 0.8333, 0.4995, 0.5577], ["Si", 0.0001, 0.8323, 0.5588], ["Si", 0.0004, 0.3327, 0.5577], ["C", 0.1667, 0.5, 0.5436], ["C", 0.3333, 0.8333, 0.5436], ["C", 0.1667, 1.0, 0.5436], ["C", 0.3333, 0.3333, 0.5436], ["C", 0.5, 0.6667, 0.5436], ["C", 0.5, 0.1667, 0.5436], ["C", 0.6667, 0.5, 0.5436], ["C", 0.8333, 0.8333, 0.5436], ["C", 0.6667, 1.0, 0.5436], ["C", 0.8333, 0.3333, 0.5436], ["C", 0.0, 0.6667, 0.5436], ["C", 0.0, 0.1667, 0.5436], ["Si", 0.1667, 0.5, 0.5012], ["Si", 0.3333, 0.8333, 0.5012], ["Si", 0.1667, 1.0, 0.5012], ["Si", 0.3333, 0.3333, 0.5012], ["Si", 0.5, 0.6667, 0.5012], ["Si", 0.5, 0.1667, 0.5012], ["Si", 0.6667, 0.5, 0.5012], ["Si", 0.8333, 0.8333, 0.5012], ["Si", 0.6667, 1.0, 0.5012], ["Si", 0.8333, 0.3333, 0.5012], ["Si", 0.0, 0.6667, 0.5012], ["Si", 0.0, 0.1667, 0.5012], ["C", 0.1667, 0.6667, 0.487], ["C", 0.3333, 0.0, 0.487], ["C", 0.1667, 0.1667, 0.487], ["C", 0.3333, 0.5, 0.487], ["C", 0.5, 0.8333, 0.487], ["C", 0.5, 0.3333, 0.487], ["C", 0.6667, 0.6667, 0.487], ["C", 0.8333, 0.0, 0.487], ["C", 0.6667, 0.1667, 0.487], ["C", 0.8333, 0.5, 0.487], ["C", 0.0, 0.8333, 0.487], ["C", 0.0, 0.3333, 0.487], ["Si", 0.1667, 0.6667, 0.4447], ["Si", 0.3333, 0.0, 0.4447], ["Si", 0.1667, 0.1667, 0.4447], ["Si", 0.3333, 0.5, 0.4447], ["Si", 0.5, 0.8333, 0.4447], ["Si", 0.5, 0.3333, 0.4447], ["Si", 0.6667, 0.6667, 0.4447], ["Si", 0.8333, 0.0, 0.4447], ["Si", 0.6667, 0.1667, 0.4447], ["Si", 0.8333, 0.5, 0.4447], ["Si", 0.0, 0.8333, 0.4447], ["Si", 0.0, 0.3333, 0.4447], ["C", 1.0, 0.5, 0.4308], ["C", 0.1667, 0.8333, 0.4308], ["C", 0.0, 0.0, 0.4308], ["C", 0.1667, 0.3333, 0.4308], ["C", 0.3333, 0.6667, 0.4308], ["C", 0.3333, 0.1667, 0.4308], ["C", 0.5, 0.5, 0.4308], ["C", 0.6667, 0.8333, 0.4308], ["C", 0.5, 1.0, 0.4308], ["C", 0.6667, 0.3333, 0.4308], ["C", 0.8333, 0.6667, 0.4308], ["C", 0.8333, 0.1667, 0.4308], ["Si", 1.0, 0.5, 0.3883], ["Si", 0.1667, 0.8333, 0.3883], ["Si", 0.0, 0.0, 0.3883], ["Si", 0.1667, 0.3333, 0.3883], ["Si", 0.3333, 0.6667, 0.3883], ["Si", 0.3333, 0.1667, 0.3883], ["Si", 0.5, 0.5, 0.3883], ["Si", 0.6667, 0.8333, 0.3883], ["Si", 0.5, 1.0, 0.3883], ["Si", 0.6667, 0.3333, 0.3883], ["Si", 0.8333, 0.6667, 0.3883], ["Si", 0.8333, 0.1667, 0.3883], ["C", 0.1667, 0.6667, 0.3742], ["C", 0.3333, 0.0, 0.3742], ["C", 0.1667, 0.1667, 0.3742], ["C", 0.3333, 0.5, 0.3742], ["C", 0.5, 0.8333, 0.3742], ["C", 0.5, 0.3333, 0.3742], ["C", 0.6667, 0.6667, 0.3742], ["C", 0.8333, 0.0, 0.3742], ["C", 0.6667, 0.1667, 0.3742], ["C", 0.8333, 0.5, 0.3742], ["C", 0.0, 0.8333, 0.3742], ["C", 0.0, 0.3333, 0.3742], ["H", 0.1667, 0.6667, 0.3502], ["H", 0.3333, 0.0, 0.3502], ["H", 0.1667, 0.1667, 0.3502], ["H", 0.3333, 0.5, 0.3502], ["H", 0.5, 0.8333, 0.3502], ["H", 0.5, 0.3333, 0.3502], ["H", 0.6667, 0.6667, 0.3502], ["H", 0.8333, 0.0, 0.3502], ["H", 0.6667, 0.1667, 0.3502], ["H", 0.8333, 0.5, 0.3502], ["H", 0.0, 0.8333, 0.3502], ["H", 0.0, 0.3333, 0.3502], ["Si", 0.9956, 0.5036, 0.9987], ["Si", 0.1691, 0.8401, 0.9995], ["Si", 0.9999, 0.0051, 0.9985], ["Si", 0.1675, 0.3394, 0.9997], ["Si", 0.3275, 0.6672, 0.9998], ["Si", 0.3308, 0.1721, 0.0006], ["Si", 0.4974, 0.5075, 0.9991], ["Si", 0.6668, 0.8358, 0.0076], ["Si", 0.5007, 0.0075, 0.9991], ["Si", 0.6645, 0.3362, 0.9988], ["Si", 0.8329, 0.6668, 0.9982], ["Si", 0.8263, 0.1636, 0.9967], ["C", 0.164, 0.6701, 0.0137], ["C", 0.3339, 0.0051, 0.0142], ["C", 0.1643, 0.1706, 0.0142], ["C", 0.3319, 0.5048, 0.0145], ["C", 0.4979, 0.8363, 0.0127], ["C", 0.4988, 0.3393, 0.013], ["C", 0.6674, 0.6689, 0.0141], ["C", 0.8335, 0.0027, 0.0141], ["C", 0.6659, 0.1699, 0.0134], ["C", 0.8309, 0.5015, 0.014], ["C", 0.9994, 0.8368, 0.0122], ["C", 0.9962, 0.3344, 0.0117], ["Si", 0.1654, 0.6665, 0.056], ["Si", 0.3336, 0.0013, 0.0563], ["Si", 0.1663, 0.1671, 0.0562], ["Si", 0.3325, 0.5002, 0.0564], ["Si", 0.4991, 0.8338, 0.0568], ["Si", 0.4996, 0.3343, 0.0558], ["Si", 0.6672, 0.6663, 0.0569], ["Si", 0.8343, 0.001, 0.0569], ["Si", 0.6668, 0.1679, 0.0557], ["Si", 0.8332, 0.5, 0.0559], ["Si", 0.0002, 0.8338, 0.0554], ["Si", 0.9986, 0.3334, 0.0551], ["C", 0.1667, 0.5, 0.0704], ["C", 0.3333, 0.8333, 0.0704], ["C", 0.1667, 1.0, 0.0704], ["C", 0.3333, 0.3333, 0.0704], ["C", 0.5, 0.6667, 0.0704], ["C", 0.5, 0.1667, 0.0704], ["C", 0.6667, 0.5, 0.0704], ["C", 0.8333, 0.8333, 0.0704], ["C", 0.6667, 1.0, 0.0704], ["C", 0.8333, 0.3333, 0.0704], ["C", 0.0, 0.6667, 0.0704], ["C", 0.0, 0.1667, 0.0704], ["Si", 0.1667, 0.5, 0.1128], ["Si", 0.3333, 0.8333, 0.1128], ["Si", 0.1667, 1.0, 0.1128], ["Si", 0.3333, 0.3333, 0.1128], ["Si", 0.5, 0.6667, 0.1128], ["Si", 0.5, 0.1667, 0.1128], ["Si", 0.6667, 0.5, 0.1128], ["Si", 0.8333, 0.8333, 0.1128], ["Si", 0.6667, 1.0, 0.1128], ["Si", 0.8333, 0.3333, 0.1128], ["Si", 0.0, 0.6667, 0.1128], ["Si", 0.0, 0.1667, 0.1128], ["C", 0.1667, 0.6667, 0.127], ["C", 0.3333, 0.0, 0.127], ["C", 0.1667, 0.1667, 0.127], ["C", 0.3333, 0.5, 0.127], ["C", 0.5, 0.8333, 0.127], ["C", 0.5, 0.3333, 0.127], ["C", 0.6667, 0.6667, 0.127], ["C", 0.8333, 0.0, 0.127], ["C", 0.6667, 0.1667, 0.127], ["C", 0.8333, 0.5, 0.127], ["C", 0.0, 0.8333, 0.127], ["C", 0.0, 0.3333, 0.127], ["Si", 0.1667, 0.6667, 0.1692], ["Si", 0.3333, 0.0, 0.1692], ["Si", 0.1667, 0.1667, 0.1692], ["Si", 0.3333, 0.5, 0.1692], ["Si", 0.5, 0.8333, 0.1692], ["Si", 0.5, 0.3333, 0.1692], ["Si", 0.6667, 0.6667, 0.1692], ["Si", 0.8333, 0.0, 0.1692], ["Si", 0.6667, 0.1667, 0.1692], ["Si", 0.8333, 0.5, 0.1692], ["Si", 0.0, 0.8333, 0.1692], ["Si", 0.0, 0.3333, 0.1692], ["C", 1.0, 0.5, 0.1832], ["C", 0.1667, 0.8333, 0.1832], ["C", 0.0, 0.0, 0.1832], ["C", 0.1667, 0.3333, 0.1832], ["C", 0.3333, 0.6667, 0.1832], ["C", 0.3333, 0.1667, 0.1832], ["C", 0.5, 0.5, 0.1832], ["C", 0.6667, 0.8333, 0.1832], ["C", 0.5, 1.0, 0.1832], ["C", 0.6667, 0.3333, 0.1832], ["C", 0.8333, 0.6667, 0.1832], ["C", 0.8333, 0.1667, 0.1832], ["Si", 1.0, 0.5, 0.2257], ["Si", 0.1667, 0.8333, 0.2257], ["Si", 0.0, 0.0, 0.2257], ["Si", 0.1667, 0.3333, 0.2257], ["Si", 0.3333, 0.6667, 0.2257], ["Si", 0.3333, 0.1667, 0.2257], ["Si", 0.5, 0.5, 0.2257], ["Si", 0.6667, 0.8333, 0.2257], ["Si", 0.5, 1.0, 0.2257], ["Si", 0.6667, 0.3333, 0.2257], ["Si", 0.8333, 0.6667, 0.2257], ["Si", 0.8333, 0.1667, 0.2257], ["C", 0.1667, 0.6667, 0.2398], ["C", 0.3333, 0.0, 0.2398], ["C", 0.1667, 0.1667, 0.2398], ["C", 0.3333, 0.5, 0.2398], ["C", 0.5, 0.8333, 0.2398], ["C", 0.5, 0.3333, 0.2398], ["C", 0.6667, 0.6667, 0.2398], ["C", 0.8333, 0.0, 0.2398], ["C", 0.6667, 0.1667, 0.2398], ["C", 0.8333, 0.5, 0.2398], ["C", 0.0, 0.8333, 0.2398], ["C", 0.0, 0.3333, 0.2398], ["H", 0.1667, 0.6667, 0.2638], ["H", 0.3333, 0.0, 0.2638], ["H", 0.1667, 0.1667, 0.2638], ["H", 0.3333, 0.5, 0.2638], ["H", 0.5, 0.8333, 0.2638], ["H", 0.5, 0.3333, 0.2638], ["H", 0.6667, 0.6667, 0.2638], ["H", 0.8333, 0.0, 0.2638], ["H", 0.6667, 0.1667, 0.2638], ["H", 0.8333, 0.5, 0.2638], ["H", 0.0, 0.8333, 0.2638], ["H", 0.0, 0.3333, 0.2638], ["Hf", 0.7048, 0.477, 0.818], ["O", 0.8023, 0.6279, 0.652], ["O", 0.5222, 0.2525, 0.7744], ["O", 0.1879, 0.8161, 0.6527], ["O", 0.977, 0.6445, 0.9088], ["Hf", 0.6187, 0.244, 0.7342], ["O", 0.4878, 0.7258, 0.9057], ["O", 0.1892, 0.8516, 0.9625], ["O", 0.2958, 0.8653, 0.9064], ["Hf", 0.8661, 0.3197, 0.6813], ["O", 0.7487, 0.674, 0.8332], ["O", 0.4497, 0.1743, 0.899], ["O", 0.3685, 0.6933, 0.7054], ["O", 0.2613, 0.4141, 0.8521], ["Nd", 0.3241, 0.5952, 0.8097], ["O", 0.7038, 0.2627, 0.8291], ["O", 0.7745, 0.4351, 0.7083], ["O", 0.2286, 0.149, 0.8519], ["O", 0.6619, 0.8718, 0.7057], ["O", 0.0452, 0.4802, 0.7033], ["O", 0.2393, 0.6786, 0.8525], ["O", 0.4837, 0.2788, 0.7067], ["O", 0.683, 0.3285, 0.6514], ["Hf", 0.1853, 0.6509, 0.6793], ["O", 0.2147, 0.1416, 0.7452], ["O", 0.8059, 0.1284, 0.9617], ["O", 0.8741, 0.5392, 0.8496], ["O", 0.0033, 0.4956, 0.6499], ["Nd", 0.0739, 0.6949, 0.8152], ["Hf", 0.6242, 0.2143, 0.8728], ["Nd", 0.4976, 0.0498, 0.8014], ["Hf", 0.2313, 0.9822, 0.8732], ["O", 0.4918, 0.0093, 0.9626], ["Hf", 0.8748, 0.2885, 0.8005], ["O", 0.787, 0.3332, 0.8995], ["Nd", 0.7809, 0.0101, 0.9156], ["O", 0.5245, 0.7907, 0.8367], ["O", 0.1711, 0.335, 0.6521], ["Hf", 0.3827, 0.3233, 0.7618], ["O", 0.9339, 0.1854, 0.8396], ["Hf", 0.3622, 0.043, 0.9362], ["O", 0.5073, 0.986, 0.6497], ["Hf", 0.3347, 0.7814, 0.748], ["O", 0.1874, 0.3515, 0.9632], ["O", 0.9985, 0.0094, 0.6522], ["Hf", 0.3737, 0.5556, 0.932], ["O", 0.2026, 0.7907, 0.7129], ["Hf", 0.6068, 0.6623, 0.7497], ["O", 0.866, 0.4958, 0.7911], ["Hf", 0.1085, 0.2092, 0.8176], ["Nd", 0.0354, 0.4184, 0.8718], ["O", 0.6921, 0.549, 0.9025], ["O", 0.3117, 0.8287, 0.7924], ["O", 0.0584, 0.8274, 0.8562], ["O", 0.8032, 0.2855, 0.7562], ["Hf", 0.1463, 0.6793, 0.9332], ["Hf", 0.6494, 0.4704, 0.6786], ["O", 0.6633, 0.3388, 0.9624], ["Hf", 0.8484, 0.6939, 0.8746], ["O", 0.499, 0.5388, 0.9636], ["O", 0.8327, 0.1571, 0.6496], ["Hf", 0.3714, 0.3348, 0.8705], ["Nd", 0.774, 0.9089, 0.8279], ["O", 0.4095, 0.4781, 0.7359], ["O", 0.4891, 0.0148, 0.7432], ["O", 0.2945, 0.3571, 0.7968], ["O", 0.9932, 0.523, 0.9619], ["O", 0.821, 0.6516, 0.9624], ["O", 0.3192, 0.167, 0.9637], ["Nd", 0.9699, 0.5664, 0.7432], ["O", 0.189, 0.5406, 0.9124], ["O", 0.0366, 0.0051, 0.8045], ["O", 0.0064, 0.1967, 0.9064], ["O", 0.3155, 0.6665, 0.963], ["O", 0.9393, 0.1928, 0.7004], ["O", 0.9638, 0.9815, 0.714], ["O", 0.4075, 0.0006, 0.8512], ["O", 0.3273, 0.3619, 0.9127], ["Nd", 0.7692, 0.0498, 0.7456], ["O", 0.5037, 0.5108, 0.6527], ["Hf", 0.5238, 0.6964, 0.6801], ["O", 0.6413, 0.6218, 0.7048], ["O", 0.6047, 0.5293, 0.7804], ["Hf", 0.4313, 0.82, 0.872], ["O", 0.8237, 0.8709, 0.8792], ["O", 0.1752, 0.5957, 0.764], ["O", 0.7945, 0.8503, 0.7647], ["O", 0.625, 0.0285, 0.8828], ["Hf", 0.02, 0.958, 0.7595], ["Hf", 0.7884, 0.4907, 0.932], ["O", 0.7094, 0.0545, 0.7959], ["O", 0.6751, 0.8346, 0.6494], ["O", 0.3468, 0.6622, 0.6498], ["Hf", 0.1409, 0.185, 0.9339], ["O", 0.0643, 0.4488, 0.8184], ["O", 0.9896, 0.2016, 0.7798], ["O", 0.5465, 0.3589, 0.8497], ["O", 0.4902, 0.7429, 0.7656], ["O", 0.0012, 0.0246, 0.9623], ["Hf", 0.8399, 0.9949, 0.6793], ["O", 0.676, 0.1546, 0.7013], ["Nd", 0.18, 0.2063, 0.6911], ["Nd", 0.396, 0.0226, 0.6854], ["O", 0.0386, 0.7901, 0.7656], ["O", 0.3183, 0.1491, 0.6537], ["O", 0.1795, 0.0358, 0.9132]]}, "definitions": "The barrier for holes is the channel's valence edge less the insulator's, and that for electrons is the insulator's conduction edge less the channel's. By our own rule, the glass's valence edge passes over one filled level for every 20 anions, which in oxides usually puts it 0.2 to 0.7 eV under the highest, and with nitrogen can put it further. Its conduction edge passes over up to as many empty levels that are spread over fewer than ten atoms.", "run_times": ["r²SCAN and HSE06 on the channel's crystal in our DFT code (8 atoms): 8 s on 16 vCPUs (Intel Xeon).", "melt, quench and vibrations of the glass with PET-MAD, 6 runs (97 atoms): 1,496 to 2,676 s each on 4 vCPUs (AMD EPYC).", "r²SCAN relaxation of the glass in our DFT code, 6 runs (97 atoms): 206 to 702 s each on 16 vCPUs (AMD EPYC, Intel Xeon).", "levels of the glass in our DFT code, once with HSE06 and twice with dielectric-dependent PBE0, 6 runs (97 atoms): 371 to 950 s each on 16 vCPUs (AMD EPYC, Intel Xeon).", "melt and quench of the insulator on the channel with PET-MAD, 10 runs (274 atoms): 667 to 1,677 s each on 16 vCPUs (AMD EPYC, Intel Xeon).", "r²SCAN relaxation of the stack in our DFT code, 10 runs (370 atoms): 301 to 1,087 s each on 16 vCPUs (AMD EPYC, Intel Xeon)."]}